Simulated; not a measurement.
{"formula": "CsGeCl3", "space_group": "R3m", "property": "Raman spectrum", "method": {"name": "harmonic modes at Γ, from force constants by displacements in r²SCAN+rVV10, and Born charges and Raman tensors by perturbation theory in r²SCAN, with Placzek's formula for a powder's areas at 532 nm and 300 K, off resonance", "program": "The DFT code, with our own scripts for the modes, their symmetries and their areas", "known_error": "In our tests on 40 insulators, half of 110 measured Raman lines were met within 1.4%, and nine in ten within 7%; the line of largest area was the one that is measured strongest in 8 of 10 crystals (whose spectra we took from memory), and no efficiency was set against a measured one."}, "notes": ["Strongest means of largest area. Widths aren't calculated, and a narrow line may stand taller.", "Only a few kinds of bond are examined in naming a mode's motion, so it may also stretch others.", "Stability away from Γ wasn't calculated.", "The remaining notes are on the crystal's structure and ground state.", "The gap of a halide in r²SCAN+rVV10 is typically 25 to 35% too narrow, by our tests."], "caution": "Some of these results are doubtful; see the notes after them.", "values": {"lines_allowed_by_symmetry": 7, "strongest_line_cm-1": 187, "strongest_line_percent_of_area": 70, "strongest_line_efficiency_1e-9_per_cm_per_sr": 7500, "total_efficiency_1e-9_per_cm_per_sr": 11000, "lines": [{"frequency_cm-1": 48, "symmetry": "A1", "area_percent_of_strongest": null, "kinetic_energy_and_motion": "Cs 57%, Cl 24%, Ge 19%"}, {"frequency_cm-1": 49, "symmetry": "E", "area_percent_of_strongest": null, "kinetic_energy_and_motion": "Cs 57%, Cl 22%, Ge 21%"}, {"frequency_cm-1": 82, "symmetry": "E", "area_percent_of_strongest": "<1", "kinetic_energy_and_motion": "Cl 93%; turns GeCl₃ groups"}, {"frequency_cm-1": 115, "symmetry": "E", "area_percent_of_strongest": 1, "kinetic_energy_and_motion": "Cl 87%; bends GeCl₃ groups"}, {"frequency_cm-1": 138, "symmetry": "A1", "area_percent_of_strongest": 9, "kinetic_energy_and_motion": "Cl 77%, Ge 23%; bends GeCl₃ groups"}, {"frequency_cm-1": 187, "symmetry": "E", "area_percent_of_strongest": 100, "kinetic_energy_and_motion": "Cl 64%, Ge 36%; stretches Ge–Cl antisymmetrically"}, {"frequency_cm-1": 228, "symmetry": "A1", "area_percent_of_strongest": 32, "kinetic_energy_and_motion": "Cl 65%, Ge 35%; stretches Ge–Cl symmetrically"}], "optical_modes_by_where_symmetry_allows_them": {"Raman and infrared": "3A1 + 4E", "neither Raman nor infrared": "A2"}, "mean_electronic_permittivity": 3.91}, "structure": {"cell": {"a": 7.573, "c": 9.294}, "sites": [["Cs", "3a", 0, 0, 0], ["Ge", "3a", 0, 0, 0.4859], ["Cl", "9b", 0.1534, 0.8466, 0.3485]], "relaxed_in": "r²SCAN+rVV10", "starting_structure": "a calculated one from the Materials Project"}, "measured": ["The measured highest Raman-active phonon that isn't an LO mode is 237 cm⁻¹, by Raman scattering, on a polycrystalline film (quoted by Huang and Lambrecht, Physical Review B, 2016).", "A measured frequency includes anharmonicity, which a harmonic one leaves out, and a mode that the measurement doesn't see can lie higher."], "ground_state": {"method": "r²SCAN+rVV10", "program": "dft", "energy_above_hull_meV_per_atom": 0, "magnetic_order": "none"}, "notes_on_the_results": {"notes": ["Its lines under 50 cm⁻¹ aren't counted among the strongest, in the shares or in the efficiencies. They lie close to the laser's own line, and their areas go nearly as the inverse square of an unsure frequency. As calculated, and in percent of the strongest line above 50 cm⁻¹, those areas are 1 at 48 and 2 at 49 cm⁻¹.", "With a least direct gap of only 1.99 eV in r²SCAN+rVV10, the Raman strengths are rough, and in our test a gap of 1.2 eV gave ZnO the wrong strongest line. They grow fast as a gap narrows, so any error in the gap shows in them, and a laser of 2.33 eV that is near the real gap, or above it, gives other strengths, by resonance.", "Polar modes are given at their transverse frequencies, with only the Raman area that is scattered within about 15 cm⁻¹ of those. Their longitudinal and oblique waves scatter at other frequencies, up to 293 cm⁻¹, and are left out of the lines, the total and the shares."]}, "run_times": {"this_property": ["r²SCAN+rVV10 finite-difference Γ-point phonons with their ground state (5 atoms, 108 k-points): 19 s on 16 vCPUs (AMD EPYC).", "r²SCAN DFPT permittivity and Born charges with their ground state (5 atoms, 108 k-points, 500-point k-mesh for the density and further k-points of its own for the field's response): 58 s on 4 vCPUs (AMD EPYC).", "r²SCAN DFPT Raman tensors and χ⁽²⁾ with their ground state (5 atoms, 5×5×5 k-mesh, 9×9×9 k-mesh for the density and further k-points of its own for the field's response): 46 s on 16 vCPUs (AMD EPYC).", "Together these used 21 vCPU-minutes."]}}